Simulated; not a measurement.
{"formula": "Mg30CoMnO32", "space_group": "P4/mmm", "property": "magnetic ground state among collinear orders", "method": {"name": "r²SCAN+U (U = 2.3 eV on Co and 1.7 eV on Mn)", "program": "dft", "known_error": "On oxides and halides with a U in our tests, it told rightly whether a magnet has a net moment or is an antiferromagnet in 158 of 184, missed measured ordered moments by 0.3 μB on average, and gave an order to 10 of 11 that really have none. Its competing phases and elements may have used any of our builds. Put on one zero, their energies agreed within 0.13 meV per atom in nine of ten, but about one magnetic run in fifty ended in another state."}, "notes": ["The moments are spins alone, and a site's is that within a sphere whose radius is about 0.4 of its atom's shortest bond.", "A label such as O6 counts that element's sites, in the structure's order.", "In our tests on oxides, the gap in r²SCAN with a U missed measured ones by 0.5 eV on average, and was about as often too wide as too narrow."], "caution": "Some of these results are doubtful; see the notes after them.", "structure": {"cell": {"a": 8.432, "c": 8.429}, "sites": [["Mg", "1a", 0, 0, 0], ["Mg", "1b", 0, 0, 0.5], ["Mg", "2e", 0, 0.5, 0.5], ["Mg", "2f", 0, 0.5, 0], ["Mg", "4j", 0.2502, 0.2502, 0], ["Mg", "4k", 0.2491, 0.2491, 0.5], ["Mg", "8s", 0.25, 0, 0.2498], ["Mg", "8t", 0.2489, 0.5, 0.2489], ["Co", "1c", 0.5, 0.5, 0], ["Mn", "1d", 0.5, 0.5, 0.5], ["O", "2g", 0, 0, 0.2499], ["O", "2h", 0.5, 0.5, 0.2461], ["O", "4i", 0, 0.5, 0.2494], ["O", "4l", 0.2495, 0, 0], ["O", "4m", 0.2491, 0, 0.5], ["O", "4n", 0.2459, 0.5, 0], ["O", "4o", 0.2436, 0.5, 0.5], ["O", "8r", 0.2504, 0.2504, 0.25]], "relaxed_in": "r²SCAN+U (U = 2.3 eV on Co and 1.7 eV on Mn)", "starting_structure": "a calculated one from the Materials Project"}, "values": {"magnetic_order": "ferrimagnetic", "kind_of_order_is_decided_in_this_method": false, "net_moment_μB_per_formula_unit": 2.0, "magnetisation_T": 0.039, "site_moments_μB": {"Co": -2.57, "Mn": 4.17, "O6": -0.04, "O7": 0.04}, "list_of_orders": [{"order": "spins opposed in all of the Co–Mn pairs at 4.22 Å and half of the Co–Co pairs at 8.43 Å", "energy_meV_per_magnetic_atom": -32}, {"order": "the ground state's order (spins opposed in all of the Co–Mn pairs at 4.22 Å and none of the Co–Co pairs at 8.43 Å)", "energy_meV_per_magnetic_atom": -32}, {"order": "spins opposed in all of the Co–Mn pairs at 4.22 Å and all of the Co–Co pairs at 8.43 Å", "energy_meV_per_magnetic_atom": -32}, {"order": "parallel spins", "energy_meV_per_magnetic_atom": 0}]}, "ground_state": {"method": "r²SCAN+U", "program": "dft", "energy_above_hull_meV_per_atom": 4}, "notes_on_the_results": {"notes": ["By their coarse meshes of k-points, the list's energies can be several meV off.", "The lowest calculated mixture of competing phases rests on the fitted energy of Co, with which that metal's compounds are usually off by 0.1 eV for each of its atoms, and seldom by over 0.3. Alloys and other metal-rich compounds of Co are left out in r²SCAN+U, and one of them might lower the mixture.", "The magnetic order is undecided, since the lowest states are too close to rank with confidence. One of them has opposed spins and no net moment, and the values are for another. Spins are opposed in all of the Co–Mn pairs at 4.21 Å. The pairs that O bridges at over 140° are Co–O–Mn at 4.21 Å (180°), all opposed.", "This is the lowest state found from nine collinear starts. The list's distances and energies, per Co or Mn atom, are from rougher runs with fewer k-points, on the structure relaxed from parallel spins. With the two compared states relaxed and with the full k-points, this state lies 32 meV per Co or Mn atom below parallel spins. The list leaves out further states, from −16.3 up.", "The electrons with a U may settle in several states, and this is the lowest that a search found in this cell. The orbitals with a U have less symmetry than the starting structure, and the atoms were free to follow. A run that starts from free atoms' orbitals, with high parallel spins, ends instead in another insulating state. That lies 3 meV per atom above the lowest state that a search of the orbitals finds, with both on a starting guess that a learned potential had relaxed and DFT hadn't."]}}